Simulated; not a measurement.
{"formula": "CaSiO3", "space_group": "P2_1/c", "property": "point defect", "of": {"defect": "interstitial O"}, "method": {"name": "HSE06 supercell at one k-point, with the atoms held where r²SCAN left them after a search in PBEsol, and corrected for its size", "program": "VASP 6.6.1, with our DFT code for the band gap and the permittivities, and pydefect 0.10.1 for the correction", "known_error": "This sort of defect wasn't checked systematically, but donors' levels deeper than 0.1 eV were 0.3 eV from measured ones on average, and anion vacancies' 0.5 eV."}, "notes": ["Charges from +2 to −2 were calculated, in a supercell of 120 atoms whose images lie 10.2 Å apart. There, at one mean-value k-point, away from Γ, VASP relaxed 17 defect structures with PBEsol, and then, with r²SCAN, the best at each charge that the defect held. A relaxation stops, often at its first step in the second functional, once it is predicted to gain under 4 meV more in the first or 8 meV in the second, and that gain is counted. One that runs out of steps may have up to 50 meV left. The size correction (after Kumagai and Oba) uses a static permittivity of 6.8 to 7.3 by axis.", "Each charge's spin was chosen at a k-point that splits degenerate levels, and in PBEsol unless another came close there, so a higher one may be the true one. Only its likeliest places were calculated, so a lower one may have been missed. Only the nearest neighbours are listed, so longer bonds may be left out.", "The remaining notes are on the crystal's structure and ground state.", "The gap in r²SCAN is typically 20 to 30% too narrow, by our tests."], "caution": "Some of these results are doubtful; see the notes after them.", "values": {"host_band_gap_eV": 6.71, "stable_charges": [2, 1, 0, -1, -2], "transition_levels": [{"charges": "+2/+1", "above_valence_band_eV": 0.55, "below_conduction_band_eV": 6.16}, {"charges": "+1/0", "above_valence_band_eV": 1.25, "below_conduction_band_eV": 5.46}, {"charges": "0/-1", "above_valence_band_eV": 3.35, "below_conduction_band_eV": 3.36}, {"charges": "-1/-2", "above_valence_band_eV": 3.42, "below_conduction_band_eV": 3.29}]}, "structure": {"cell": {"a": 7.075, "b": 7.32, "c": 15.417, "beta": 95.51}, "sites": [["Ca", "4e", 0.0289, 0.1246, 0.2527], ["Ca", "4e", 0.2601, 0.6266, 0.5998], ["Ca", "4e", 0.2632, 0.1218, 0.602], ["Si", "4e", 0.2306, 0.1584, 0.9075], ["Si", "4e", 0.2306, 0.5924, 0.9076], ["Si", "4e", 0.4434, 0.6238, 0.3015], ["O", "4e", 0.0346, 0.6392, 0.8494], ["O", "4e", 0.0358, 0.1124, 0.8479], ["O", "4e", 0.2337, 0.1223, 0.0092], ["O", "4e", 0.2369, 0.6278, 0.0099], ["O", "4e", 0.2725, 0.1242, 0.39], ["O", "4e", 0.2997, 0.6238, 0.2144], ["O", "4e", 0.3299, 0.1253, 0.201], ["O", "4e", 0.4063, 0.6967, 0.8644], ["O", "4e", 0.4076, 0.0556, 0.8642]], "relaxed_in": "r²SCAN", "starting_structure": "a measured one from the Crystallography Open Database"}, "ground_state": {"method": "r²SCAN", "program": "our DFT code", "energy_above_hull_meV_per_atom": 0, "magnetic_order": "none"}, "notes_on_the_results": {"notes": ["VASP then ran HSE06 on five of the defect's structures and on the perfect cell, with the atoms held. Those are the states that were stable in r²SCAN or might become so, and the hybrid hasn't tested any other charge. The valence-band top is the perfect cell's highest level, moved by r²SCAN's step from its k-point to the true top, and the gap of 6.7 eV is HSE06's by our DFT code.", "As the Fermi level rises through the gap, the defect's charge goes from +2 to +1, then 0, then −1, then −2. (+2/+1) lies 0.55 eV above the valence-band top and 6.16 eV below the conduction-band bottom. (+1/0) lies 1.25 eV above the valence-band top and 5.46 eV below the conduction-band bottom. (0/−1) lies 3.35 eV above the valence-band top and 3.36 eV below the conduction-band bottom. (−1/−2) lies 3.42 eV above the valence-band top and 3.29 eV below the conduction-band bottom.", "Counting from the valence-band top, the study from r²SCAN's energies, in the same gap, has (+2/+1) at 0.41 eV; (+1/0) at 1.23 eV; (0/−1) at 3.12 eV; (−1/−2) at 3.59 eV.", "At a charge of −2, it has 2 Si at 1.77 Å and 1 Ca at 2.34 Å. At a charge of −1, with one unpaired electron and 75% of the atoms' spin on one O, it has 2 O at 2.24 to 2.71 Å, 3 Ca at 2.31 to 2.44 Å and 1 Si at 2.68 Å, and one O atom has moved 0.8 Å away from it. At a charge of 0, it has 1 O at 1.53 Å. At a charge of +1, with one unpaired electron and 65% of the atoms' spin on one O, it has 1 O at 1.39 Å. At a charge of +2, it has 2 O at 1.49 Å, and 3 O atoms have moved 0.6 to 0.8 Å off their sites.", "At a charge of +2, HSE06 leaves a force of 1.5 eV/Å, net of any in the perfect cell, on an atom, so that state might gain up to some tenths of an eV by relaxing.", "The charge −1 is stable by only 0.03 eV, which is within this method's error, so it may not be stable at all. In the study in r²SCAN, the last hole at a charge of +2 and +1 is bound hardly more deeply, if at all, than one that traps itself in the perfect crystal, which gains 1.19 eV with its self-interaction avoided. So it may belong or pass to the host, and those charges may not be stable. HSE06 often makes so wide a gap too narrow, by a few tenths of an eV or, in the widest, by over 2 eV, so levels may lie further from one edge or both than is given, and one just inside the true gap may be missed."]}, "run_times": {"this_property": ["Our DFT code, r²SCAN single point (60 atoms, 18 k-points): 12 s on 16 vCPUs (AMD EPYC).", "Our DFT code, HSE06 single point with band energies (60 atoms, 8 k-points, bands at 1 k-point): 2.9 min on 32 vCPUs (AMD EPYC).", "Our DFT code, r²SCAN single point with band energies (60 atoms, 24 k-points, bands at 4 k-points): 21 s on 16 vCPUs (AMD EPYC).", "Our DFT code, r²SCAN DFPT Γ-point phonons, permittivity and Born charges with their ground state (60 atoms, 18 k-points, further k-points of its own for the field's response): 5.3 min on 16 vCPUs (AMD EPYC).", "pydefect, finite-size charge corrections, 20 runs: 2 to 4 s each on 4 vCPUs, summing to 57 s.", "Its runs, timed or not, include those on the perfect crystal, and the semilocal search for the defect's structures."]}}